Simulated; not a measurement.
{"material": "amorphous Si₇₀Sr₂₄Al₆ oxynitride with 68% N", "nominal_atomic_percent": {"Al": 2.62, "N": 38.32, "O": 18.03, "Si": 30.55, "Sr": 10.48}, "how_its_cells_were_made": "The learned potential PET-MAD-S 1.6 cooled 6 melts of about 101 atoms (starting temperature 3800 to 4000 K) at 83 to 89 K/ps, with its pressure corrected to DFT's, to 45% of their starting temperature, and then to 300 K in a few ps. VASP, in r²SCAN+rVV10 without spin, then relaxed each glass's atoms and volume at 0 K. Springs kept the hot anions from pairing. So fast a quench leaves more disorder than a real glass has, and the composition may really crystallise or unmix.", "cell": "Number 5 of 6. One cell's values scatter about the glass's.", "atoms_in_the_cell": {"Al": 3, "N": 39, "O": 19, "Si": 31, "Sr": 11}, "structure": {"method": "A learned potential's quench, last relaxed in r²SCAN+rVV10 by our DFT code.", "cubic_cell_side_angstrom": 11.086, "positions_angstrom": {"Al": [[6.95, 9.77, 10.52], [4.45, 0.4, 6.14], [6.1, 0.22, 8.38]], "N": [[5.2, 7.39, 7.37], [0.98, 4.39, 5.2], [9.78, 5.19, 5.78], [5.85, 5.07, 3.3], [3.32, 0.22, 10.45], [9.08, 6.91, 7.9], [5.51, 10.27, 0.86], [5.87, 7.84, 2.44], [0.55, 11.07, 9.74], [9.95, 2.12, 9.87], [1.79, 2.59, 9.64], [0.01, 3.46, 7.71], [9.1, 4.12, 1.24], [2.4, 9.18, 8.88], [0.01, 8.01, 9.7], [3.51, 0.7, 2.2], [7.35, 2.74, 6.6], [4.54, 6.95, 10.03], [7.87, 9.28, 1.04], [8.71, 5.59, 10.29], [9.21, 0.6, 0.6], [5.44, 2.03, 8.52], [0.61, 6.92, 6.78], [0.98, 1.17, 0.82], [6.68, 5.59, 8.84], [5.1, 9.78, 9.11], [3.97, 6.96, 4.55], [1.27, 2.39, 3.31], [0.28, 6.89, 3.92], [7.57, 0.24, 9.53], [10.32, 6.56, 1.23], [10.87, 9.37, 7.56], [7.08, 8.18, 9.55], [6.41, 5.43, 0.56], [1.5, 7.46, 1.14], [3.95, 6.26, 2.04], [9.44, 10.59, 3.08], [4.63, 2.14, 5.77], [7.3, 2.94, 10.5]], "O": [[3.32, 4.16, 3.88], [10.58, 9.36, 0.9], [8.69, 7.55, 5.16], [1.55, 10.82, 3.33], [0.13, 4.53, 10.41], [6.73, 10.15, 3.47], [5.96, 10.79, 6.71], [4.75, 4.16, 10.11], [3.35, 0.26, 7.56], [5.07, 1.93, 0.34], [1.27, 4.95, 2.4], [5.06, 4.43, 7.05], [8.51, 10.29, 5.57], [9.84, 2.43, 5.55], [7.16, 5.82, 6.27], [3.79, 10.44, 4.85], [7.72, 1.31, 4.24], [3.44, 9.07, 2.7], [8.16, 3.64, 3.95]], "Si": [[9.99, 5.21, 0.27], [4.24, 5.49, 3.7], [1.86, 1.08, 10.36], [10.68, 7.68, 7.95], [5.89, 5.84, 7.31], [8.69, 6.42, 6.29], [5.54, 5.64, 10.15], [7.98, 6.77, 9.25], [10.71, 3.76, 6.12], [8.18, 2.64, 5.17], [8.14, 10.82, 4.11], [4.2, 7.68, 3.04], [5.6, 2.72, 10.06], [7.79, 4.43, 0.23], [0.26, 6.04, 5.39], [5.68, 2.8, 6.91], [4.41, 0.46, 0.7], [1.68, 3.93, 3.69], [3.16, 10.52, 3.37], [1.74, 1.14, 2.36], [5.69, 6.1, 1.94], [9.24, 10.13, 1.48], [3.51, 10.41, 8.9], [0.04, 7.89, 0.34], [0.74, 9.52, 8.99], [10.68, 0.84, 10.89], [8.35, 1.49, 10.41], [5.43, 8.05, 8.95], [6.49, 9.39, 1.98], [0.67, 6.53, 2.33], [0.22, 3.18, 9.36]], "Sr": [[5.53, 2.59, 3.45], [10.65, 9.16, 4.84], [6.47, 8.65, 5.55], [9.82, 2.21, 2.69], [2.52, 5.11, 0.11], [3.35, 8.64, 0.19], [9.47, 0.31, 7.53], [2.69, 3.0, 7.24], [8.59, 3.98, 8.28], [8.55, 5.84, 3.27], [2.86, 8.04, 6.59]]}}, "density": {"method": "The volume that VASP's r²SCAN+rVV10 gave after the learned potential's quench.", "known_error": "It was 4% from the measured density (root mean square) in 45 oxide glasses and dense films.", "g_per_cm3": 3.37}, "thermal_conductivity": {"method": "Calculated by the harmonic theory of Allen and Feldman, in r²SCAN+rVV10 without spin, by our plane-wave PAW DFT code. That relaxed the cell's atoms again at its volume, to 0.003 eV/Å, and found its force constants by perturbation theory, at 500 eV and Γ. They were interpolated to 4×4×4 wavevectors, with the long-ranged forces of the Born charges. A mode's diffusivity sums its couplings to the others by the heat flux, and we gave that sum's delta function a Gaussian's standard deviation of 1.5 meV, which is four spacings of the lower half of the modes. The modes have Bose–Einstein statistics, and the structure is frozen at every temperature. Anharmonicity, the long free paths of sound waves, any electrons' heat and a film's interfaces are left out.", "known_error": "It usually reads low, and it failed its check on films. For about 55 bulk oxide glasses at room temperature, it gave a median 0.8 of the measured value, and 0.65 to 1.1 for eight in ten. About a quarter of those were measured as diffusivities, which we multiplied by our own heat capacities. For 19 oxide and nitride films the median was 0.8 too, but that range was 0.5 to 1.6, and it predicted the changes between one laboratory's films no better than assuming none. In–Zn and In–Ga–Zn oxides read 0.45 to 0.75, and no oxide of Hf or Zr could be checked. Other temperatures are nearly unchecked, and the cold values can be much lower still, as Si₃N₄'s was at 100 K.", "at_300_k_w_per_m_k": 0.879, "along_x_y_and_z_at_300_k_w_per_m_k": [0.792, 0.979, 0.865], "by_temperature_w_per_m_k": {"100 K": 0.373, "150 K": 0.558, "200 K": 0.697, "250 K": 0.8, "300 K": 0.879, "400 K": 0.985, "500 K": 1.05, "600 K": 1.09}}, "dielectric_response": {"method": "Perturbation theory in r²SCAN+rVV10 by our DFT code, on a shifted 2×2×2 mesh, with the ions' part from the harmonic modes at Γ. One soft mode can dominate that part in a cell.", "known_error": "These weren't themselves checked against measurements. In 356 oxide cells both constants were a median 2% above those of a method in VASP, whose static constant erred by about 25% against measured oxides. That one was 1.6 to 1.8 times too high for five of nine films with much La or Zr, and only 0.4 to 0.6 of the four highest measured constants, those of Nb₂O₅, SrTa₂O₆, LaLuO₃ and a bismuth borate.", "electronic_dielectric_constant": 3.49, "static_dielectric_constant": 8.86, "mean_born_charges_e": {"Al": 2.66, "N": -2.36, "O": -2.0, "Si": 3.05, "Sr": 2.48}}, "run_times": ["r²SCAN+rVV10 relaxation, perturbation theory with a field and Allen–Feldman sums in our DFT code (103 atoms): 386 s on 16 vCPUs (AMD EPYC)."]}